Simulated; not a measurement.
{"formula": "Sr2YTaO6", "space_group": "I4/m", "property": "dielectric response", "method": {"name": "r²SCAN perturbation theory, at 0 K", "program": "dft", "known_error": "In our tests against measurements, in r²SCAN, electronic permittivities under 5, in transition metals' compounds, were typically 10% off (4 crystals)."}, "notes": ["The indices and the reflectance, at normal incidence, hold well below the gap and above the vibrations, and the polarisability is by Clausius and Mossotti's relation. A single permittivity is a mean over directions, and the single index and the reflectance follow from the mean electronic permittivity. The principal indices are listed lowest first, and the birefringence is their spread.", "Tensors have x along a and y in the plane of a and b, and a Born tensor is that of the atom at its site's listed position, with a row for each direction of the field. An element's sites are numbered in the structure's order.", "The listed frequencies are harmonic, at Γ and transverse, with each degenerate set given once, and a negative one is imaginary. Stability away from Γ wasn't calculated.", "The values leave out spin–orbit coupling.", "The remaining notes are on the crystal's structure and ground state.", "A real form can lie above another if it is made at high pressure or temperature. DFT can also misrank two forms, as r²SCAN puts rutile above anatase, and hcp Co above bcc.", "In a wide-gap oxide of Ti, V, Nb, Ta, Mo or W, the gap in r²SCAN is typically 0 to 15% below the measured edge of absorption, by our tests."], "values": {"static_permittivity": null, "electronic_permittivity": 4.05, "ionic_permittivity": null, "refractive_index": 2.01, "principal_refractive_indices": [2.003, 2.003, 2.032], "birefringence": 0.029, "reflectance_below_the_gap": 0.113, "electronic_polarisability_Å3_per_formula_unit": 17.0, "static_permittivity_tensor": null, "electronic_permittivity_tensor": [[4.01, 0, 0], [0, 4.01, 0], [0, 0, 4.13]], "born_charges_e": [{"site": "Sr", "mean": 2.5, "tensor": [[2.39, -0.03, 0], [0.03, 2.39, 0], [0, 0, 2.72]]}, {"site": "Y", "mean": 4.44, "tensor": [[4.39, 0.41, 0], [-0.41, 4.39, 0], [0, 0, 4.54]]}, {"site": "Ta", "mean": 6.59, "tensor": [[6.6, -0.29, 0], [0.29, 6.6, 0], [0, 0, 6.58]]}, {"site": "O1", "mean": -2.66, "tensor": [[-1.76, -0.02, 0], [0.02, -1.76, 0], [0, 0, -4.46]]}, {"site": "O2", "mean": -2.68, "tensor": [[-3.39, -1.22, 0], [-1.21, -2.73, 0], [0, 0, -1.91]]}], "infrared_active_frequencies_cm-1": [91, 147, 192, 218, 235, 271, 288, 530, 565], "permittivity_that_each_adds": null, "other_optical_frequencies_cm-1": [-93, 130, 137, 253, 267, 393, 427, 588, 596, 824], "highest_polar_longitudinal_frequency_cm-1": 741}, "structure": {"cell": {"a": 5.795, "c": 8.411}, "sites": [["Sr", "4d", 0, 0.5, 0.25], ["Y", "2a", 0, 0, 0], ["Ta", "2b", 0, 0, 0.5], ["O", "4e", 0, 0, 0.2633], ["O", "8h", 0.2029, 0.3278, 0]], "relaxed_in": "r²SCAN", "starting_structure": "a calculated one from the Materials Project"}, "ground_state": {"method": "r²SCAN", "program": "dft", "energy_above_hull_meV_per_atom": 16, "magnetic_order": "none"}, "notes_on_the_results": {"notes": ["The static permittivity is too unsure to count as a result. A vibration at Γ is imaginary, at 93i cm⁻¹, so in r²SCAN the crystal would distort, unless zero-point motion or heat holds it. The ions' response holds only at a minimum. As calculated, the static permittivity would be 42.8 in the plane of a and b and 23.7 along c, with a mean of 36.5.", "The lowest optical vibration's kinetic energy is 86% O and 14% Sr, and the highest one's 100% O.", "By site, the lowest vibration's kinetic energy is 52% O1, 34% O2 and 14% Sr.", "The structure's symmetry forbids piezoelectricity.", "The remaining notes are on the crystal's structure and ground state.", "The crystal lies 16 meV per atom above another structure of this formula, a measured one (COD 2100266) in space group P2_1/c."]}, "run_times": {"this_property": ["r²SCAN DFPT Γ-point phonons, permittivity and Born charges with their ground state (10 atoms, 4×4×4 k-mesh, further k-points of its own for the field's response): 16 s on 16 vCPUs (AMD EPYC)."]}}